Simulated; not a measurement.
{"formula": "Hg3BeS4", "space_group": "I-42m", "property": "lattice thermal conductivity", "of": {"temperature_K": 300}, "method": {"name": "the phonons' Boltzmann equation with three-phonon, four-phonon and isotope scattering, and wave-like tunnelling between branches, on forces from r²SCAN", "program": "The DFT code, phono3py 4.13 and FourPhonon 1.3, with our own scripts for the force constants", "known_error": "In our test of r²SCAN near 300 K on 7 crystals with such strongly damped phonons, it was typically a factor of 1.4 from the measured value, and mostly too low."}, "notes": ["Hg and Be are ordered here on sites with like surroundings, over which a real sample may mix them at random. The conductivity is the ordered model's. Scattering by disorder is left out, so the disordered alloy's may be several times lower, above all where it mixes unlike masses.", "The conductivity is a mean over directions, for the perfect lattice as it is at 0 K, whether or not that survives to this temperature.", "The force constants were fitted to the forces in 140 randomly displaced supercells, with Born charges found by perturbation theory with r²SCAN.", "The strongest bonds set the cubic forces' share, which says little of a loosely held atom.", "The carriers' medians are weighted by the heat that each mode carries, and that of the free path needn't be the product of the other two. These medians follow whichever modes still carry the heat, so more scattering can raise them.", "Branches are counted from the lowest at each wavevector.", "The phonons' mesh has 1,210 wavevectors, and a listed mode's share of the heat is that of all its equivalent wavevectors together. The modes nearest Γ also stand for the longer waves that the mesh misses, so their shares, and those of the lowest frequencies, depend on the mesh. The four-phonon rates are sampled at random, so the lifetime and share of a mode that is scattered mostly that way can be far off.", "Tunnelling between branches is in the conductivity, and is left out of the shares of the heat and of the medians.", "The grains' walls are taken to scatter every phonon. The values by axis within one grain have the bulk crystal's tunnelling.", "An element's sites are numbered in the order in which the structure lists them.", "Wavevectors q are in the reciprocal axes of the conventional cell.", "The values leave out spin–orbit coupling."], "caution": "Some of these results are doubtful; see the notes after them.", "values": {"conductivity_W_per_m_K": 0.61, "conductivity_by_axis_W_per_m_K": {"a": 0.65, "b": 0.65, "c": 0.54}, "isotopically_pure_conductivity_W_per_m_K": 0.61, "conductivity_in_100_nm_grains_W_per_m_K": 0.52, "conductivity_by_axis_within_one_100_nm_grain_W_per_m_K": {"a": 0.56, "b": 0.56, "c": 0.44}, "frequency_below_which_heat_is_carried_in_100_nm_grains_cm-1": {"50%": 37, "90%": 225}, "percent_of_heat_by_the_lowest_three_branches_in_100_nm_grains": 45, "lattice_thermal_diffusivity_mm2_per_s": 0.37, "isochoric_heat_capacity_MJ_per_m3_K": 1.66, "heat_carriers": {"median_free_path_nm": 11, "median_speed_km_per_s": 1.4, "median_lifetime_ps": 5.6, "percent_of_heat_capacity_that_carries_half_the_heat": 0.59}, "frequency_below_which_heat_is_carried_cm-1": {"50%": 24, "90%": 190}, "percent_of_heat_by_frequency_cm-1": {"0 to 50": 68, "50 to 100": 17, "100 to 150": 0, "150 to 200": 6, "200 to 250": 4, "250 to 300": 4, "over 300": 1}, "percent_of_heat_by_branch": {"1": 20, "2": 19, "3": 15, "4": 2, "5": 1, "6": 12, "7 to 24": 30}, "modes_that_carry_the_most_heat": [{"branch": 3, "at": "q = (0, 0, 1/5)", "equivalent_wavevectors": 2, "frequency_cm-1": 20, "speed_km_per_s": 3.2, "lifetime_ps": 38, "percent_of_heat": 7.2}, {"branch": 2, "at": "q = (1/11, 0, 0)", "equivalent_wavevectors": 4, "frequency_cm-1": 10, "speed_km_per_s": 1.8, "lifetime_ps": 52, "percent_of_heat": 5.3}, {"branch": 3, "at": "q = (1/11, 0, 0)", "equivalent_wavevectors": 4, "frequency_cm-1": 19, "speed_km_per_s": 3.3, "lifetime_ps": 15, "percent_of_heat": 5.2}, {"branch": 1, "at": "q = (1/11, 0, 0)", "equivalent_wavevectors": 4, "frequency_cm-1": 9, "speed_km_per_s": 1.5, "lifetime_ps": 59, "percent_of_heat": 4.4}, {"branch": 1, "at": "q = (1/11, 0, 1/5)", "equivalent_wavevectors": 8, "frequency_cm-1": 11, "speed_km_per_s": 1.2, "lifetime_ps": 47, "percent_of_heat": 3.9}, {"branch": 2, "at": "q = (1/11, 0, 1/5)", "equivalent_wavevectors": 8, "frequency_cm-1": 17, "speed_km_per_s": 1.6, "lifetime_ps": 16, "percent_of_heat": 2.6}, {"branch": 2, "at": "q = (1/11, 1/11, 1/5)", "equivalent_wavevectors": 8, "frequency_cm-1": 14, "speed_km_per_s": 1.1, "lifetime_ps": 34, "percent_of_heat": 2.3}, {"branch": 6, "at": "q = (2/11, 1/11, 0)", "equivalent_wavevectors": 8, "frequency_cm-1": 39, "speed_km_per_s": 2.1, "lifetime_ps": 10.0, "percent_of_heat": 2.0}], "heat_capacity_weighted_anharmonic_linewidth_percent_of_frequency": 7.8, "cubic_forces_at_classical_thermal_displacements_percent_of_harmonic": 24, "four_phonon_percent_of_heat_carrying_phonons_scattering": 39, "tunnelling_percent_of_conductivity": 31}, "structure": {"cell": {"a": 5.661, "c": 11.19}, "sites": [["Hg", "2a", 0, 0, 0], ["Hg", "4d", 0, 0.5, 0.25], ["Be", "2b", 0, 0, 0.5], ["S", "8i", 0.2164, 0.2164, 0.39]], "relaxed_in": "r²SCAN", "starting_structure": "a calculated one from the Open Quantum Materials Database"}, "ground_state": {"method": "r²SCAN", "program": "dft", "energy_above_hull_meV_per_atom": 50, "magnetic_order": "none"}, "notes_on_the_results": {"notes": ["The conductivity would be 77% higher without four-phonon scattering, and 1% lower in the relaxation-time approximation.", "Our own correction for the longest sound waves, which phono3py's mesh samples poorly, gives 11% of the conductivity.", "Tunnelling isn't calculated again for the mean values without four-phonon scattering, with one isotope of each element and in grains, but is held at 0.19 W/(m K).", "By the fitted force constants, the lowest optical mode at Γ is 28 cm⁻¹, moving the atoms mostly perpendicular to c, with 93% of its kinetic energy on Hg (53% on Hg1 and 40% on Hg2); and the lowest mode of the waves that double the cell, at q = (1/2, 1/2, 0), is 21 cm⁻¹, moving the atoms mostly perpendicular to c, with 94% of its kinetic energy on Hg (94% on Hg2). Under 40 cm⁻¹ the fit can be off by tens of cm⁻¹, and can hide a weak instability.", "At 300 K its phonons are strongly damped. Heat then also shifts their frequencies, which is left out, and can change the value by a third or more.", "A separate calculation of its harmonic spectrum, by frozen waves, found no imaginary mode at its own wavevectors.", "The remaining notes are on the crystal's structure and ground state.", "Without spin–orbit coupling, a narrow gap in r²SCAN of a compound of Sb, Te, Hg or Tl can be too wide as well as too narrow."]}, "run_times": {"this_property": ["Drawing of randomly displaced supercells: 1 s on 4 vCPUs (Intel Xeon).", "r²SCAN single point, 54 runs: from 6 s (40 atoms, 9 k-points) to 15 s (40 atoms, 12 k-points) on 16 vCPUs (AMD EPYC), summing to 9.3 min.", "r²SCAN single point, 90 runs: from 13 s (24 atoms, 9 k-points) to 30 s (32 atoms, 12 k-points) on 4 vCPUs (AMD EPYC), summing to 31 min.", "r²SCAN DFPT permittivity and Born charges with their ground state (8 atoms, 200 k-points, 600-point k-mesh for the density and further k-points of its own for the field's response): 64 s on 16 vCPUs (AMD EPYC).", "phono3py and FourPhonon, phonon Boltzmann transport with three-phonon scattering and randomly sampled four-phonon processes, after a fit of force constants to given forces (8 atoms, 1,210 three-phonon q-points): 2.2 min on 16 vCPUs (AMD EPYC).", "Together these used 5.4 vCPU-hours."]}}